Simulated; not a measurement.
{"formula": "AgAlSe2", "space_group": "I-42d", "property": "point defect", "of": {"defect": "Mn on Al's site"}, "method": {"name": "HSE06 supercell at one k-point, with the atoms held where r²SCAN left them after a search in PBEsol, and corrected for its size", "program": "VASP 6.6.1, with our DFT code for the band gap and the permittivities, and pydefect 0.10.1 for the correction", "known_error": "Twelve levels of V to Ni in five semiconductors, none an oxide or halide, lay 0.2 eV too near the valence band on average and up to 0.75."}, "notes": ["Charges from +4 to −2 were calculated, in a supercell of 48 atoms whose images lie 11.0 Å apart. There, at one k-point, VASP relaxed 33 defect structures with PBEsol, and then, with r²SCAN, the best at each charge that the defect held. A relaxation stops, often at its first step in the second functional, once it is predicted to gain under 4 meV more in the first or 8 meV in the second, and that gain is counted. One that runs out of steps may have up to 50 meV left. The size correction (after Kumagai and Oba) uses a static permittivity of 8.2 to 8.6 by axis.", "Where Mn has a partly filled d or f shell, its levels are less sure, since its structures and spins are r²SCAN's, and a hybrid too can misplace such a shell.", "Only the nearest neighbours are listed, so longer bonds may be left out.", "The remaining notes are on the crystal's structure and ground state.", "r²SCAN puts Cu's and Ag's filled d levels too high, so such a compound's gap is typically 0.6 to 1.1 eV too narrow, and can close."], "caution": "Some of these results are doubtful; see the notes after them.", "structure": {"cell": {"a": 6.001, "c": 10.935}, "sites": [["Ag", "4a", 0, 0, 0], ["Al", "4b", 0, 0, 0.5], ["Se", "8d", 0.2875, 0.25, 0.125]], "relaxed_in": "r²SCAN", "starting_structure": "a measured one from the Crystallography Open Database"}, "values": {"host_band_gap_eV": 2.31, "stable_charges": [1, 0, -1], "transition_levels": [{"charges": "+1/0", "above_valence_band_eV": 0.04, "below_conduction_band_eV": 2.26}, {"charges": "0/-1", "above_valence_band_eV": 0.5, "below_conduction_band_eV": 1.8}]}, "ground_state": {"method": "r²SCAN", "program": "our DFT code", "energy_above_hull_meV_per_atom": 0, "magnetic_order": "none"}, "notes_on_the_results": {"notes": ["VASP then ran HSE06 on four of the defect's structures and on the perfect cell, with the atoms held. Those are the states that were stable in r²SCAN or might become so, and the hybrid hasn't tested any other charge. The valence-band top is the perfect cell's highest level, moved by r²SCAN's step from its k-point to the true top, and the gap of 2.3 eV is HSE06's by our DFT code.", "As the Fermi level rises through the gap, the defect's charge goes from +1 to 0, then −1. (+1/0) lies 0.04 eV above the valence-band top and 2.26 eV below the conduction-band bottom. (0/−1) lies 0.50 eV above the valence-band top and 1.80 eV below the conduction-band bottom.", "Counting from the valence-band top, the study from r²SCAN's energies, in the same gap, has (+1/0) at 0.38 eV; (0/−1) at 0.83 eV. Not all of that study's levels are settled.", "At a charge of +1, with three unpaired electrons and 78% of the atoms' spin on one Mn, it has 4 Se at 2.44 Å, where Al had 4 Se at 2.40 Å. At a charge of 0, with four unpaired electrons and 88% of the atoms' spin on one Mn, it has 4 Se at 2.48 Å, where Al had 4 Se at 2.40 Å. At a charge of −1, with five unpaired electrons and 97% of the atoms' spin on one Mn, it has 4 Se at 2.51 Å, where Al had 4 Se at 2.40 Å.", "The level (+1/0) lies so near the valence-band top that the charge +1 may not be stable."]}, "run_times": {"this_property": ["Our DFT code, r²SCAN single point (8 atoms, 75 k-points): 19 s on 4 vCPUs (Intel Xeon).", "Our DFT code, HSE06 single point with band energies (8 atoms, 75 k-points, bands at 2 k-points): 33 s on 16 vCPUs (Intel Xeon).", "Our DFT code, r²SCAN single point with band energies (8 atoms, 5×5×5 k-mesh, bands at 4 k-points): 10 s on 4 vCPUs (Intel Xeon).", "Our DFT code, r²SCAN DFPT Γ-point phonons, permittivity and Born charges with their ground state (8 atoms, 75 k-points, 672-point k-mesh for the field's response in a reduced basis): 12 min on 16 vCPUs (Intel Xeon).", "pydefect, finite-size charge corrections, 35 runs: 2 to 3 s each on 4 vCPUs (AMD EPYC), summing to 77 s.", "Its runs, timed or not, include those on the perfect crystal, and the semilocal search for the defect's structures."]}}